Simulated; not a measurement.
{"formula": "BaEu(OH)2Cl2", "space_group": "P3m1", "property": "relaxed structure and formation energy", "method": {"name": "r²SCAN", "program": "dft", "known_error": "On oxides and halides in our tests, it missed measured formation enthalpies by 0.07 eV per atom and volumes by 1% on average. Its competing phases and elements may have used any of our builds. Put on one zero, their energies agreed within 0.13 meV per atom in nine of ten, but about one magnetic run in fifty ended in another state."}, "notes": ["A learned potential took the relaxation's first steps, and DFT finished it. No distortion of lower symmetry was looked for, except any that an order of spins or orbitals brings, so the crystal may be unstable against one.", "The hull is built from a list of measured and predicted phases of these elements, in the same method. Most of those were relaxed by a learned potential and then loosely by DFT, which in a few left the potential's cell as it was.", "The formation energy leaves out zero-point energy, which matters with so much hydrogen.", "A label such as O1 counts that element's sites, in the structure's order.", "Our list of phases has no other structure of this formula, so none was compared.", "r²SCAN can make the volume of a compound of divalent Eu 5% too small.", "Going by its formulas, the lowest mixture of competing phases holds more trivalent Eu than the crystal does. r²SCAN binds that ion too weakly, and so puts the crystal too low against that mixture, by up to about 40 meV per atom.", "r²SCAN can choose the wrong magnetic order, or give one to a crystal that really has none."], "caution": "Some of these results are doubtful; see the notes after them.", "values": {"formation_energy_eV_per_atom": -2.296, "energy_above_hull_meV_per_atom": 38, "cohesive_energy_eV_per_atom": 4.44, "band_gap_eV": 0.58, "gap_is_direct": false, "least_direct_gap_eV": 0.66, "density_g_per_cm3": 4.1, "volume_Å3_per_atom": 19.97, "magnetic_order": "ferromagnetic", "kind_of_order_is_decided_in_this_method": false, "net_moment_μB_per_formula_unit": 7.0, "dimensions_of_bonding": 3, "is_polar": true, "nearest_neighbours_Å": {"O–H": 0.97, "Eu–O": 2.54, "Ba–O": 2.59, "H–Cl": 2.87}, "neighbours": {"Ba": "3 O at 2.59 Å and 4 Cl (3 at 3.20 and 1 at 3.23 Å)", "Eu": "3 O at 2.54 Å and 4 Cl (1 at 3.01 and 3 at 3.06 Å)", "O1": "1 H at 0.97 Å and 3 Ba at 2.59 Å", "O2": "1 H at 0.97 Å and 3 Eu at 2.54 Å", "H1 and H2": "1 O at 0.97 Å, facing 3 Cl at 2.87 to 2.89 Å (O–H···Cl 121°)", "Cl1": "3 H at 2.89 Å (bonded to other atoms), 3 Eu at 3.06 Å and 1 Ba at 3.23 Å", "Cl2": "3 H at 2.87 Å (bonded to other atoms), 1 Eu at 3.01 Å and 3 Ba at 3.20 Å"}, "lowest_mixture_of_other_formulas": [{"formula": "Eu2O2Cl", "space_group": "P-3m1", "share_of_atoms": 0.312, "formation_energy_eV_per_atom": -3.177, "structure_is_by_analogy": true}, {"formula": "Ba(OH)Cl·2H2O", "space_group": "P4/nmm", "share_of_atoms": 0.312, "formation_energy_eV_per_atom": -1.586, "structure_is_from": "the Materials Project"}, {"formula": "BaCl2", "space_group": "Fm-3m", "share_of_atoms": 0.188, "formation_energy_eV_per_atom": -2.951, "structure_is_from": "the Materials Project"}, {"formula": "Ba(OH)Cl", "space_group": "Pnma", "share_of_atoms": 0.125, "formation_energy_eV_per_atom": -2.343, "structure_is_from": "the Materials Project"}, {"formula": "H2", "share_of_atoms": 0.062}], "energy_above_that_mixture_meV_per_atom": 38}, "structure": {"cell": {"a": 4.28, "c": 10.07}, "sites": [["Ba", "1a", 0, 0, 0], ["Eu", "1b", "1/3", "2/3", 0.4994], ["O", "1c", "2/3", "1/3", 0.0762], ["O", "1c", "2/3", "1/3", 0.5573], ["H", "1c", "2/3", "1/3", 0.1722], ["H", "1c", "2/3", "1/3", 0.6532], ["Cl", "1a", 0, 0, 0.3207], ["Cl", "1b", "1/3", "2/3", 0.798]], "relaxed_in": "r²SCAN", "before_relaxation": {"source": "a calculated one from the Open Quantum Materials Database", "space_group": "P3m1", "cell": {"a": 4.192, "c": 10.016}, "sites": [["Ba", "1a", 0, 0, 0], ["Eu", "1b", "1/3", "2/3", 0.4997], ["O", "1c", "2/3", "1/3", 0.0855], ["O", "1c", "2/3", "1/3", 0.5573], ["H", "1c", "2/3", "1/3", 0.1832], ["H", "1c", "2/3", "1/3", 0.6551], ["Cl", "1a", 0, 0, 0.3255], ["Cl", "1b", "1/3", "2/3", 0.7926]]}}, "notes_on_the_results": {"notes": ["Through its 3 O and 4 Cl, Ba shares edges with 6 Ba, and corners with 6 Eu. Through its 3 O and 4 Cl, Eu shares edges with 6 Eu, and corners with 6 Ba.", "The formation energy is relative to bcc Ba, distorted bcc Eu (antiferromagnetic in r²SCAN), O₂ molecules, H₂ molecules and Cl₂ molecules.", "The BaCl₂ in the mixture lies 4 meV per atom below its usual form, which is in space group Pnma (COD 1528836).", "The magnetic order is undecided, since the lowest states are too close to rank with confidence.", "The gap depends on the order: in r²SCAN and on the same k-points, another state, with opposed spins and no net moment, has a gap that is 0.07 eV wider.", "The band gap is indirect, from K to Γ. Both edges of the gap belong to the majority spin. The least direct gap within one spin lies at Γ. r²SCAN puts europium's filled 4f states too high, so the real gap may be much wider than r²SCAN's."]}, "run_times": {"relaxation_and_ground_state": ["The learned potential PET-OMat, first guess at the structure, which DFT may not use (8 atoms): 9 s on 4 vCPUs (Intel Xeon).", "r²SCAN single point, 8 runs (spin-polarised): from 11 s (8 atoms, 81 k-points) to 52 s (8 atoms, 576 k-points) on 4 vCPUs (Intel Xeon), summing to 3.2 min.", "r²SCAN single point, 5 runs (spin-polarised): from 5 s (16 atoms, 72 k-points, light settings) to 1.9 min (32 atoms, 144 k-points) on 16 vCPUs, summing to 2.7 min.", "r²SCAN relaxation (8 atoms, 144 k-points, spin-polarised, 6 steps): 11 s on 16 vCPUs (Intel Xeon).", "r²SCAN single point with band energies, 2 runs (8 atoms, 576 k-points, spin-polarised): 7 s (bands at 12 k-points) and 11 s (bands at 111 k-points) on 16 vCPUs (AMD EPYC).", "Together these used 64 vCPU-minutes."]}}